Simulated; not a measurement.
{"formula": "Rb2SrCeS4", "space_group": "P2/m", "property": "electric field gradients and quadrupole couplings", "method": {"name": "r²SCAN+rVV10", "program": "dft", "known_error": "In our tests on 74 crystals, 83 quadrupole couplings of various elements lay typically 10% from the measured ones, and within 25% four times in five, though small ones can be far off."}, "notes": ["The gradients are for atoms at rest. Vzz is the tensor's principal value of largest size. A coupling is the size of eQVzz/h, for the isotope's tabulated quadrupole moment Q (Stone, IAEA, INDC(NDS)-0833, 2021). A site's number counts its element's sites in the structure's order.", "Spin–orbit coupling is left out, which can move the gradients at and beside Ce. In our tests it moved some heavy elements' by next to nothing, and Bi's in Bi₂Se₃ by over half.", "The remaining notes are on the crystal's structure and ground state.", "r²SCAN leaves the 4f electron of trivalent Ce at the Fermi level, which can make an insulator a metal. A partly filled 4f shell has several states in r²SCAN, and a calculation can end in one that is up to 0.1 eV per atom above the lowest.", "The gap in r²SCAN+rVV10 is typically 20 to 30% too narrow, by our tests."], "caution": "The crystal's structure or ground state is in some doubt; see the notes after the results.", "structure": {"cell": {"a": 7.33, "b": 4.239, "c": 7.951, "beta": 107.76}, "sites": [["Rb", "1a", 0, 0, 0], ["Rb", "1e", 0.5, 0.5, 0], ["Sr", "1f", 0, 0.5, 0.5], ["Ce", "1g", 0.5, 0, 0.5], ["S", "2m", 0.26, 0, 0.699], ["S", "2n", 0.287, 0.5, 0.3043]], "relaxed_in": "r²SCAN+rVV10", "starting_structure": "a calculated one from the Alexandria database"}, "values": {"sites": {"Rb1": {"Vzz_1e21_V_per_m2": -4.25, "asymmetry": 0.32, "Vzz_axis": "at 44° to its shortest bond (to S)", "isotope": "87Rb", "quadrupole_coupling_size_MHz": 13.7, "highest_NQR_line_MHz": 6.97}, "Rb2": {"Vzz_1e21_V_per_m2": -6.35, "asymmetry": 0.38, "Vzz_axis": "at 42° to its shortest bond (to S)", "isotope": "87Rb", "quadrupole_coupling_size_MHz": 20.5, "highest_NQR_line_MHz": 10.5}, "Sr": {"Vzz_1e21_V_per_m2": 3.89, "asymmetry": 0.55, "isotope": "87Sr", "quadrupole_coupling_size_MHz": 28.7, "highest_NQR_line_MHz": 4.66}, "Ce": {"Vzz_1e21_V_per_m2": 10.3, "asymmetry": 0.71}, "S1": {"Vzz_1e21_V_per_m2": 1.58, "asymmetry": 0.78, "isotope": "33S", "quadrupole_coupling_size_MHz": 2.65, "highest_NQR_line_MHz": 1.46}, "S2": {"Vzz_1e21_V_per_m2": -2.33, "asymmetry": 0.02, "isotope": "33S", "quadrupole_coupling_size_MHz": 3.91, "highest_NQR_line_MHz": 1.95}}}, "ground_state": {"method": "r²SCAN+rVV10", "program": "dft", "energy_above_hull_meV_per_atom": 8, "magnetic_order": "none"}, "notes_on_the_results": {"notes": ["The remaining notes are on the crystal's structure and ground state.", "Its Ce comes out tetravalent, with no moment, which is doubtful in a compound without N, O, F or Cl: in our tests Ce was trivalent in all 30 such compounds that had a gap and a measured structure, though most of their formulas ask for that. So the real crystal, if it exists, may have moments on Ce, and then a narrower gap or none, whatever the method's usual error."]}, "run_times": {"this_property": ["r²SCAN+rVV10 single point with electric field gradients (8 atoms, 168 k-points): 59 s on 4 vCPUs (Intel Xeon)."]}}